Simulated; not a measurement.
{"formula": "Pt3Zn2Al", "space_group": "P-3m1", "property": "optical response and colour of a metal", "method": {"name": "r²SCAN", "program": "dft", "known_error": "In our tests on 21 metals, its reflectance near 633 nm missed the measured one by 4 percentage points in the median, but by 19 to 28 in copper, TiN and AuAl₂, and in an earlier test by 38 in VN."}, "notes": ["The spectrum is that of independent particles, without local fields or spin–orbit coupling. The free electrons' damping isn't calculated, but taken as 0.1 eV. The transitions between bands are smeared by 0.1 eV, and their lifetimes, which would smooth peaks and dips, are left out.", "A reflectance is a flat surface's at normal incidence, and the colour is that of its mirror reflection in daylight. They and ε are means over polarisations. The film is free-standing and has that mean ε, and the sunlight is AM1.5G. The sphere is far smaller than the wavelength, and a value for a range is a mean over photon energy. The dip is the lowest clear local minimum from 390 to 750 nm, and its place is only rough.", "The lowest plasmon is taken as the first energy at which ε₁ rises through zero with an ε₂ under 2, or under 5 if that zero is sharp. The strongest peak of energy loss can lie far higher. Over 8 eV ε₁ often grazes zero, so the plasmon can be many eV wide, and another zero could have counted. Its energy hasn't been tested against measurement."], "caution": "The crystal's structure or ground state is in some doubt; see the notes after the results.", "structure": {"cell": {"a": 4.313, "c": 5.3}, "sites": [["Pt", "1a", 0, 0, 0], ["Pt", "2d", "1/3", "2/3", 0.3456], ["Zn", "2d", "1/3", "2/3", 0.8435], ["Al", "1b", 0, 0, 0.5]], "relaxed_in": "r²SCAN", "starting_structure": "a calculated one from the Alexandria database"}, "values": {"unscreened_plasma_energy_of_free_electrons_eV": 7.5, "least_unscreened_plasma_energy_over_polarisations_eV": 7.31, "polarisation_of_plasmon_and_onset": "none, as they are those of the mean ε", "lowest_plasmon_eV": 19.46, "interband_onset_eV": null, "reflectance_percent": {"450 nm": 38, "550 nm": 52, "633 nm": 64, "650 nm": 66}, "permittivity_at_633_nm": {"ε1": -7.7, "ε2": 8.4}, "dip_in_reflectance": {"wavelength_nm": 420, "reflectance_percent": 37}, "interband_ε2": {"0.5 eV": 36, "0.75 eV": 12, "1 eV": 6.9, "1.25 eV": 6.0, "1.5 eV": 6.7, "2 eV": 7.6, "3 eV": 8.4, "5 eV": 5.5}, "plasmonic_quality_−ε1/ε2_at_633_nm": 0.91, "colour_CIELAB": {"L*": 78, "a*": 5, "b*": 16, "C*": 16}, "sunlight_absorbed_by_an_opaque_piece_percent": 29, "daylight_through_a_10_nm_film_percent": 45, "width_of_hyperbolic_range_eV": 0.0, "absorption_of_a_small_sphere_in_water_um2_per_um3": {"400 to 700 nm": 28, "700 to 1350 nm": 3.8}, "mean_interband_ε2_from_800_to_2500_nm": 10}, "ground_state": {"method": "r²SCAN", "program": "dft", "energy_above_hull_meV_per_atom": 65, "magnetic_order": "none"}, "notes_on_the_results": {"notes": ["The free electrons' plasma energy is 7.50 eV (7.6 across c and 7.3 along c). The mean ε₁ first rises through zero at 2.73 eV, but with an ε₂ of 7.9 that is too damped to count as a plasmon. The lowest zero that is sharp, or has little loss, is the plasmon at 19.46 eV.", "Up to 8 eV, the mean ε₂ of the transitions between bands has local peaks of 10 at 3.4 eV and 7.1 at 5.8 eV. It is already over 1 at 0.3 eV, the lowest energy that is looked at, so no onset is given. A clear window, in which it stays under 1 just above the plasmon, is looked for only where the plasmon lies under 5 eV.", "Between 0.5 and 5 eV, a small sphere of it in water absorbs with its most prominent peak at 2.44 eV, where its cross-section for each volume is 33 μm² per μm³ and ε is −2.3 + 7.6i for the polarisation that absorbs most. By 5 eV that cross-section has risen further, to 57. The sphere's plasmon needs ε₁ near −3.5 and a small ε₂.", "From 4.31 eV to 4.39 eV, ε₁ is negative for one polarisation and positive for another. But to count as hyperbolic it has to be larger in size than ε₂ in both, and no such range is 0.05 eV wide. Within that stretch it comes nearest at 4.35 eV, where ε is −0.05 + 6.8i across c and 0.04 + 6.8i along c.", "The remaining notes are on the crystal's structure and ground state.", "Another structure of this formula, one from Alexandria in space group Cmmm, lies 61 meV per atom below the crystal."]}, "run_times": {"this_property": ["r²SCAN single point with independent-particle optics (6 atoms, 800 k-points, 85 bands, k·p interpolation between the k-points): 1.8 min on 4 vCPUs (Intel Xeon)."]}}